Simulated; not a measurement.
{"formula": "Ba2MnSe2F2", "space_group": "P-4m2", "property": "electric field gradients and quadrupole couplings", "method": {"name": "r²SCAN", "program": "dft", "known_error": "In our tests on 74 crystals, none a known magnet or with a U, 83 quadrupole couplings lay typically 10% from the measured ones, but small ones can be far off, and in four salts with nearly degenerate d orbitals Fe's Mössbauer splittings were mostly 1.6 to 3 times too large."}, "notes": ["The gradients are for atoms at rest. Vzz is the tensor's principal value of largest size. A coupling is the size of eQVzz/h, for the isotope's tabulated quadrupole moment Q (Stone, IAEA, INDC(NDS)-0833, 2021). A site's number counts its element's sites in the structure's order.", "The gradients are those of the magnetic state, whose order, uneven filling of the orbitals or slight distortion can give a site a gradient or an asymmetry that the structure's symmetry forbids. Where it makes a site's atoms differ, the largest is given. An NQR line leaves out the hyperfine field of that order, which would split it.", "The remaining notes are on the crystal's structure and ground state.", "r²SCAN can choose the wrong magnetic order, or give one to a crystal that really has none."], "caution": "Some of these results are doubtful; see the notes after them.", "values": {"sites": {"Ba": {"Vzz_1e21_V_per_m2": -2.14, "asymmetry": 0.23, "isotope": "137Ba", "quadrupole_coupling_size_MHz": 12.2, "highest_NQR_line_MHz": 6.17}, "Mn": {"Vzz_1e21_V_per_m2": 1.19, "asymmetry": 0.0, "Vzz_axis": "along c", "isotope": "55Mn", "quadrupole_coupling_size_MHz": 9.5, "highest_NQR_line_MHz": 2.85}, "Se": {"Vzz_1e21_V_per_m2": 11.3, "asymmetry": 0.97}, "F1": {"Vzz_1e21_V_per_m2": 0.74, "asymmetry": 0.0}, "F2": {"Vzz_1e21_V_per_m2": 1.0, "asymmetry": 0.0}}}, "structure": {"cell": {"a": 4.242, "c": 9.375}, "sites": [["Ba", "2g", 0, 0.5, 0.3337], ["Mn", "1a", 0, 0, 0], ["Se", "2g", 0, 0.5, 0.8447], ["F", "1c", 0.5, 0.5, 0.5], ["F", "1d", 0, 0, 0.5]], "relaxed_in": "r²SCAN", "starting_structure": "a calculated one from the Open Quantum Materials Database"}, "ground_state": {"method": "r²SCAN", "program": "dft", "energy_above_hull_meV_per_atom": 7, "magnetic_order": "antiferromagnetic"}, "notes_on_the_results": {"notes": ["By Löwdin's projections, Mn's d orbitals hold 5.37 electrons, and dxy + dx²−y² − (dxz + dyz)/2 − dz² is +0.01, with z along the axis of Vzz. These counts move charge from anions to cations, so they compare only between sites with like neighbours, and to about 0.03 electron. A positive imbalance makes Vzz more positive, but uneven p orbitals, which aren't counted, often outweigh it.", "Where the asymmetry is near 1, Vzz's sign and axis say little.", "The remaining notes are on the crystal's structure and ground state.", "Without a U, the gap in r²SCAN of a compound with moments on an open d shell can be several times too narrow."]}, "run_times": {"this_property": ["r²SCAN single point with electric field gradients (14 atoms, 147 k-points, spin-polarised): 81 s on 4 vCPUs (AMD EPYC).", "r²SCAN single point (14 atoms, 147 k-points, spin-polarised): 1.8 min on 4 vCPUs (AMD EPYC).", "Together these used 12 vCPU-minutes."]}}